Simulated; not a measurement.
{"formula": "AgNi2IO6", "space_group": "R3", "property": "band gap", "method": {"name": "HSE06, without phonons or spin–orbit coupling, but for the values that name the coupling", "program": "dft", "known_error": "In our tests on 44 magnetic insulators of 3d metals, HSE06 missed the measured gap, mostly an edge of absorption, by 0.7 eV on average, and was usually too wide."}, "notes": ["The least direct gap is taken within one spin.", "HSE06's band edges were sought on its k-mesh, at points where the ground state's bands lie at or near their edges, and where its own levels pointed to a narrower gap. So a place that symmetry doesn't fix is usually taken from those bands, and is only rough.", "That is with the moments along c, and is only an estimate, since a magnet's band edges may be other states in the two methods.", "Coordinates of k are in the reciprocal axes of the conventional cell.", "The remaining notes are on the crystal's structure and ground state.", "r²SCAN+U can choose the wrong magnetic order, or give one to a crystal that really has none."], "structure": {"cell": {"a": 5.257, "c": 14.493}, "sites": [["Ag", "3a", 0, 0, 0], ["Ni", "3a", 0, 0, 0.2066], ["Ni", "3a", 0, 0, 0.723], ["I", "3a", 0, 0, 0.5268], ["O", "9b", 0.0215, 0.3555, 0.1265], ["O", "9b", 0.0837, 0.7197, 0.2774]], "relaxed_in": "r²SCAN+U (U = 2.4 eV on Ni)", "starting_structure": "a calculated one from the Alexandria database"}, "values": {"band_gap_eV": 1.94, "gap_type": "indirect", "valence_top_at": "near k = (0.33, 0.26, 0.64)", "conduction_bottom_at": "Γ", "least_direct_gap_eV": 2.04, "least_direct_gap_at": "near k = (0, 0, 0.1)", "band_gap_with_spin_orbit_eV": 1.9, "sizes_of_the_largest_moments_within_atomic_spheres_μB": {"Ni": 1.72}}, "ground_state": {"method": "r²SCAN+U", "program": "dft", "energy_above_hull_meV_per_atom": 6, "band_gap_eV": 0.79, "band_gap_with_spin_orbit_eV": 0.75, "magnetic_order": "ferrimagnetic"}, "notes_on_the_results": {"notes": ["Both edges belong to the spin of the positive moments.", "The gap with spin–orbit coupling is HSE06's, less the 0.04 eV that the coupling takes from the gap in r²SCAN+U on this structure.", "The remaining notes are on the crystal's structure and ground state.", "Its opposed Ni moments are equal, as in an antiferromagnet, and it counts as ferrimagnetic only because no symmetry relates their sites."]}, "run_times": {"this_property": ["HSE06 single point with band energies (10 atoms, 4×4×4 k-mesh, bands at 3 k-points, spin-polarised): 33 s on 16 vCPUs (AMD EPYC)."]}}